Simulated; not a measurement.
{"formula": "CuMnFeO4", "space_group": "P4_122", "property": "band gap and magnetic moments under pressure", "method": {"name": "r²SCAN+U (U = 1.7 eV on Mn and 2.5 eV on Fe), from cells of slightly less and more volume with the shape and atoms relaxed, at 0 K", "program": "dft", "known_error": "In our tests of r²SCAN on nine mostly stiff crystals without moments, the gap's dE/d ln V was on average 1.0 eV from the measured one and its dE/dP 7 meV per GPa, though a soft crystal's error per GPa can be many times that, and those tests say nothing of a magnet's slopes."}, "notes": ["The remaining notes are on the crystal's structure and ground state.", "r²SCAN binds monovalent Cu in oxides too weakly against divalent Cu and the metal, by about 0.1 eV for each Cu atom in our test against measurement. So it makes Cu₂O unstable against CuO and Cu, though the real one is stable.", "r²SCAN+U can choose the wrong magnetic order, or give one to a crystal that really has none."], "caution": "The crystal's structure or ground state is in some doubt; see the notes after the results.", "structure": {"cell": {"a": 5.918, "c": 8.353}, "sites": [["Cu", "4c", 0.25, 0.25, 0.375], ["Mn", "4a", 0, 0.2469, 0], ["Fe", "4b", 0.5, 0.2469, 0], ["O", "8d", 0.0194, 0.24, 0.7667], ["O", "8d", 0.2399, 0.469, 0.9928]], "relaxed_in": "r²SCAN+U (U = 1.7 eV on Mn and 2.5 eV on Fe)", "starting_structure": "a calculated one from the Open Quantum Materials Database"}, "values": {"gap_slope_with_pressure_meV_per_GPa": 12.2, "gap_slope_with_log_volume_eV": -2.06, "least_direct_gap_slope_with_log_volume_eV": -2.09, "log_moment_slope_with_log_volume": 0.58, "hydrostatic_bulk_modulus_GPa": 169}, "ground_state": {"method": "r²SCAN+U", "program": "dft", "energy_above_hull_meV_per_atom": 43, "band_gap_eV": 0.11, "magnetic_order": "ferrimagnetic"}, "notes_on_the_results": {"notes": ["With 1% less and more volume (steps of 0.01 in ln V), and the shape and atoms relaxed, in the same magnetic order, the pressure changes by +1.73 and −1.66 GPa, which is a bulk modulus of 169 GPa. Each 1% of volume changes a by 0.33% and c by 0.35%.", "The r²SCAN+U gap changes by +21 meV when squeezed and by −20 meV when stretched, so dE/d ln V is −2.06 eV and dE/dP is 12.2 meV per GPa.", "The least direct gap changes by +21 meV when squeezed and by −21 meV when stretched, so its dE/d ln V is −2.09 eV and its dE/dP is 12.3 meV per GPa.", "The integral of the spin density's size, which is 1.27 μB per atom, changes by −0.59% when squeezed and by +0.58% when stretched, so d ln m/d ln V is 0.58. The net moment doesn't change.", "The remaining notes are on the crystal's structure and ground state.", "The crystal has moments on Cu, which has no U, and in our tests on such compounds so narrow a gap in r²SCAN+U was typically a seventh of HSE06's."]}, "run_times": {"this_property": ["r²SCAN+U relaxation in a fixed cell, 5 runs (28 atoms, 150 k-points, spin-polarised): from 22 s (1 step) to 97 s (4 steps) on 16 vCPUs, summing to 5.0 min.", "r²SCAN+U single point with band energies, 3 runs (28 atoms, 150 k-points, spin-polarised): from 34 s to 1.8 min (both of those: bands at 69 k-points) on 16 vCPUs, summing to 3.1 min.", "Together these used 2.2 vCPU-hours."]}}